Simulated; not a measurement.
{"formula": "Bi14O20(SO4)", "space_group": "Cm", "property": "electric field gradients and quadrupole couplings", "method": {"name": "r²SCAN", "program": "dft", "known_error": "In our tests on 74 crystals, 83 quadrupole couplings of various elements lay typically 10% from the measured ones, and within 25% four times in five, though small ones can be far off."}, "notes": ["The gradients are for atoms at rest. Vzz is the tensor's principal value of largest size. A coupling is the size of eQVzz/h, for the isotope's tabulated quadrupole moment Q (Stone, IAEA, INDC(NDS)-0833, 2021, and for Bi arXiv:2503.19488). A site's number counts its element's sites in the structure's order. The gradients are calculated with harder PAW data than usual, which can change the gradients at elements other than Bi by about a tenth.", "Spin–orbit coupling is left out, which can move the gradients at and beside Bi. In our tests it moved some heavy elements' by next to nothing, and Bi's in Bi₂Se₃ by over half.", "The remaining notes are on the crystal's structure and ground state.", "With spin–orbit coupling a gap in r²SCAN is usually too narrow, so it needn't be nearer the real one than the gap without."], "caution": "Some of these results are doubtful; see the notes after them.", "structure": {"cell": {"a": 12.327, "b": 17.25, "c": 8.71, "beta": 134.94}, "sites": [["Bi", "2a", 0, 0, 0], ["Bi", "2a", 0.1094, 0, 0.682], ["Bi", "2a", 0.3404, 0, 0.5667], ["Bi", "2a", 0.7677, 0, 0.106], ["Bi", "4b", 0.0534, 0.1566, 0.3427], ["Bi", "4b", 0.1584, 0.3317, 0.7384], ["Bi", "4b", 0.2538, 0.169, 0.14], ["Bi", "4b", 0.3504, 0.3288, 0.5257], ["Bi", "4b", 0.4469, 0.1702, 0.9328], ["S", "2a", 0.5144, 0, 0.3302], ["O", "2a", 0.3479, 0, 0.1238], ["O", "2a", 0.5294, 0, 0.5165], ["O", "4b", 0.0499, 0.3778, 0.8315], ["O", "4b", 0.0508, 0.1225, 0.8353], ["O", "4b", 0.088, 0.4295, 0.3417], ["O", "4b", 0.1309, 0.2449, 0.1596], ["O", "4b", 0.176, 0.0773, 0.2791], ["O", "4b", 0.2311, 0.0787, 0.6422], ["O", "4b", 0.304, 0.2434, 0.6623], ["O", "4b", 0.2991, 0.2556, 0.0043], ["O", "4b", 0.3718, 0.423, 0.0338], ["O", "4b", 0.427, 0.4219, 0.3909], ["O", "4b", 0.4803, 0.256, 0.5119]], "relaxed_in": "r²SCAN", "starting_structure": "a calculated one from the Materials Project"}, "values": {"sites": {"Bi1": {"Vzz_1e21_V_per_m2": -37.9, "asymmetry": 0.01, "Vzz_axis": "at 53° to its shortest bond (to O)", "isotope": "209Bi", "quadrupole_coupling_size_MHz": 387, "highest_NQR_line_MHz": 64.5}, "Bi2": {"Vzz_1e21_V_per_m2": -31.6, "asymmetry": 0.3, "Vzz_axis": "at 46° to its shortest bond (to O)", "isotope": "209Bi", "quadrupole_coupling_size_MHz": 322, "highest_NQR_line_MHz": 53.3}, "Bi3": {"Vzz_1e21_V_per_m2": -30.1, "asymmetry": 0.24, "Vzz_axis": "at 43° to its shortest bond (to O)", "isotope": "209Bi", "quadrupole_coupling_size_MHz": 307, "highest_NQR_line_MHz": 51.0}, "Bi4": {"Vzz_1e21_V_per_m2": -38.7, "asymmetry": 0.03, "Vzz_axis": "at 54° to its shortest bond (to O)", "isotope": "209Bi", "quadrupole_coupling_size_MHz": 395, "highest_NQR_line_MHz": 65.8}, "Bi5": {"Vzz_1e21_V_per_m2": -20.7, "asymmetry": 0.09, "Vzz_axis": "at 44° to its shortest bond (to O)", "isotope": "209Bi", "quadrupole_coupling_size_MHz": 211, "highest_NQR_line_MHz": 35.1}, "Bi6": {"Vzz_1e21_V_per_m2": -49.1, "asymmetry": 0.31, "Vzz_axis": "at 36° to its shortest bond (to O)", "isotope": "209Bi", "quadrupole_coupling_size_MHz": 501, "highest_NQR_line_MHz": 82.8}, "Bi7": {"Vzz_1e21_V_per_m2": -51.2, "asymmetry": 0.34, "Vzz_axis": "at 38° to its shortest bond (to O)", "isotope": "209Bi", "quadrupole_coupling_size_MHz": 522, "highest_NQR_line_MHz": 86.2}, "Bi8": {"Vzz_1e21_V_per_m2": -43.1, "asymmetry": 0.3, "Vzz_axis": "at 33° to its shortest bond (to O)", "isotope": "209Bi", "quadrupole_coupling_size_MHz": 440, "highest_NQR_line_MHz": 72.8}, "Bi9": {"Vzz_1e21_V_per_m2": -49.1, "asymmetry": 0.28, "Vzz_axis": "at 33° to its shortest bond (to O)", "isotope": "209Bi", "quadrupole_coupling_size_MHz": 501, "highest_NQR_line_MHz": 82.9}, "S": {"Vzz_1e21_V_per_m2": -1.03, "asymmetry": 0.83, "isotope": "33S", "quadrupole_coupling_size_MHz": 1.74, "highest_NQR_line_MHz": 0.963}, "O1": {"Vzz_1e21_V_per_m2": 13.5, "asymmetry": 0.01, "isotope": "17O", "quadrupole_coupling_size_MHz": 8.35, "highest_NQR_line_MHz": 2.51}, "O2": {"Vzz_1e21_V_per_m2": 13.3, "asymmetry": 0.04, "isotope": "17O", "quadrupole_coupling_size_MHz": 8.25, "highest_NQR_line_MHz": 2.47}, "O3": {"Vzz_1e21_V_per_m2": 7.2, "asymmetry": 0.55, "isotope": "17O", "quadrupole_coupling_size_MHz": 4.45, "highest_NQR_line_MHz": 1.27}, "O4": {"Vzz_1e21_V_per_m2": 7.13, "asymmetry": 0.57, "isotope": "17O", "quadrupole_coupling_size_MHz": 4.41, "highest_NQR_line_MHz": 1.25}, "O5": {"Vzz_1e21_V_per_m2": 13.0, "asymmetry": 0.01, "isotope": "17O", "quadrupole_coupling_size_MHz": 8.05, "highest_NQR_line_MHz": 2.41}, "O6": {"Vzz_1e21_V_per_m2": 6.96, "asymmetry": 0.6, "isotope": "17O", "quadrupole_coupling_size_MHz": 4.31, "highest_NQR_line_MHz": 1.22}, "O7": {"Vzz_1e21_V_per_m2": -3.12, "asymmetry": 0.85, "isotope": "17O", "quadrupole_coupling_size_MHz": 1.93, "highest_NQR_line_MHz": 0.523}, "O8": {"Vzz_1e21_V_per_m2": -2.56, "asymmetry": 0.59, "isotope": "17O", "quadrupole_coupling_size_MHz": 1.59, "highest_NQR_line_MHz": 0.449}, "O9": {"Vzz_1e21_V_per_m2": 6.6, "asymmetry": 0.66, "isotope": "17O", "quadrupole_coupling_size_MHz": 4.09, "highest_NQR_line_MHz": 1.14}, "O10": {"Vzz_1e21_V_per_m2": 6.78, "asymmetry": 0.59, "isotope": "17O", "quadrupole_coupling_size_MHz": 4.2, "highest_NQR_line_MHz": 1.19}, "O11": {"Vzz_1e21_V_per_m2": -2.87, "asymmetry": 0.88, "isotope": "17O", "quadrupole_coupling_size_MHz": 1.78, "highest_NQR_line_MHz": 0.479}, "O12": {"Vzz_1e21_V_per_m2": -2.51, "asymmetry": 0.42, "isotope": "17O", "quadrupole_coupling_size_MHz": 1.55, "highest_NQR_line_MHz": 0.451}, "O13": {"Vzz_1e21_V_per_m2": 6.25, "asymmetry": 0.73, "isotope": "17O", "quadrupole_coupling_size_MHz": 3.87, "highest_NQR_line_MHz": 1.07}}}, "ground_state": {"method": "r²SCAN", "program": "dft", "energy_above_hull_meV_per_atom": 0, "magnetic_order": "none"}, "notes_on_the_results": {"notes": ["By Löwdin's projections, Bi6's p orbital along the axis of Vzz holds 0.68 electrons, and the two across it 0.53 each on average; Bi7's p orbital along the axis of Vzz holds 0.69 electrons, and the two across it 0.53 each on average; Bi9's p orbital along the axis of Vzz holds 0.68 electrons, and the two across it 0.53 each on average. These counts move charge from anions to cations, so they compare only between sites with like neighbours, and to about 0.03 electron. In our tests an imbalance of under 0.2 electron followed the gradient poorly.", "Where the asymmetry is near 1, Vzz's sign and axis say little.", "The remaining notes are on the crystal's structure and ground state.", "The ground state's band edges weren't searched for again with spin–orbit coupling, so its gap with that may be too wide.", "Without spin–orbit coupling, a wide gap in r²SCAN of an oxide of Bi is typically within about 10% of the measured edge of absorption."]}, "run_times": {"this_property": ["r²SCAN single point with electric field gradients (39 atoms, 72 k-points, 800 eV cutoff): 2.1 min on 16 vCPUs (AMD EPYC).", "r²SCAN single point (39 atoms, 72 k-points): 49 s on 16 vCPUs (AMD EPYC).", "Together these used 47 vCPU-minutes."]}}